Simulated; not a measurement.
{"film": "PtSi", "face": "PtSi(011)", "precursor": "Pt(acac)2", "co_reactants": ["Si2Cl6", "H2"], "abbreviations": {"Hacac": "acetylacetone (enol), C5H8O2", "acac": "acetylacetonate, C5H7O2"}, "about": "A calculated cycle of thermal atomic layer deposition (ALD), in growth on one face of the film itself, so it says nothing of nucleation on another material. Its values are calculated, and use a measurement only where they say so. The precursor and the process may never have been tried, and volatility wasn't calculated. * marks an adsorbed species, (g) a gas and (s) a solid. Formulas show which atoms are joined, and no multiple bonds.", "caveat": "In rev-vdW-DF2's tests of this slab with Cl, CO and an adatom, a finer k-mesh than the energies' moved an energy of adsorption by up to 0.02 eV (1.4%), and more held layers by 0.11 eV (9.7%), where the percentages are of those energies' mean size.", "series": ["Thermal ALD on PtSi(011) with Si2Cl6 and then H2, in which the metal's precursor changes", "Thermal ALD on PtSi(011) from Pt(acac)2, in which the co-reactant changes", "Thermal ALD from Pt(acac)2 and Si2Cl6 and then H2, in which the film or its face changes"], "conditions": "Pt(acac)2 at 10 Pa for 2 s, then Si2Cl6 at 100 Pa for 10 s, then H2 at 100 Pa for 10 s, each followed by 5 s in vacuum.", "method": {"slab": "The slab was cut from the crystal at rev-vdW-DF2's lattice (a = 5.657, b = 3.626, c = 5.967 Å), and is 8.2 Å thick, with its lowest 50% of atoms held and Si outermost. In rev-vdW-DF2 it had the lowest surface energy of 37 endings of 9 low-index faces that aren't polar, each in its smallest cell, at chemical potentials midway between those of the film's equilibria with its two neighbouring solids.", "dft": "Plane-wave PAW DFT in our DFT code. Each adsorbed fragment and each step was calculated alone on a slab about 11 to 14 Å wide. Learned potentials proposed poses and paths, and rev-vdW-DF2 gave the structures and the adsorbates' harmonic vibrations. r²SCAN+rVV10, optB88-vdW and RPBE are single points on those. optB88-vdW is close kin to rev-vdW-DF2, so their agreement shows little. RPBE has no dispersion, and can leave a molecule unbound on those structures, which acts as a false barrier to its landing, so its kinetics means little for bulky precursors.", "network": "The steps were listed by rule: the loss of each ligand, the scissions of small fragments, chosen transfers of H and of ligands, and the ways to volatile products. A step outside that list may be faster. A metal complex or silane that any of our cycles doses is taken only in the pose in which it lands, even where a step makes it on the face. Some have a form that is lower by 0.2 to about 2 eV, so such a step can be far too slow. A larger ligand breaks down only by the one or two routes that a rough search with the learned potential PET-MAD found easiest, and takes H in one order. That choice matters: for one Ru precursor, adding other cycles' carbon fragments cut the growth 7 to 600 times, and the precursor's own deposition thousands of times.", "rates": "Harmonic transition-state theory, on the adsorbates' own modes less a saddle's lowest, with those under 50 cm⁻¹ raised to that, and ideal gases with their full entropy. There's no tunnelling, and equivalent paths count once. Diffusion and a molecule's landing in its adsorbed state are assumed to have no barrier. An atom joins or leaves a solid, with no barrier, as a bare adatom. On a flat face a lone one usually lies well above the solid, so the last ligand may leave more easily at a real step or island. A metal atom can also do so with one of the face's O, as at a kink, and in a further run with one halogen. Either can give etching, which may or may not be real. Where DFT's layers of a compound film's own elements, or of Al or Zn, gather into islands, atoms also pass straight between those and the solids, which can speed etching as well as growth, though a step's values are a lone adatom's. Other atoms first have to leave theirs.", "simulation": "Our own mean-field rate equations, with 15 sites a nm² and nothing fitted to measurements, ran from the clean face for up to 100 cycles. Residues can go on building up for thousands, so even a growth that isn't marked as still changing may later fall, or stop. By-products never return, one with a metal, Si or B but no C or H leaves no faster than its vapour pressure in that functional allows (where it isn't also a reactant, and the calculated solids and 100 Pa of O2 can make it up; RPBE's is often many powers of ten above the others', and can give false etching), and the face keeps its structure. In a cycle, residues stay on top and block the face, and a solid that their chemical potentials favour is only noted. The precursor was also run by itself, on the steps that all its cycles on this face share, and once more with its metal's carbides, nitrides, oxides and phosphides free to grow and one atomic layer of the film within reach. Any carbon of its own can also become graphite, with no barrier, in a third such run, and in no other. In those three its own O, and its N except on a nitride, are crowded as its other fragments are. No other solid has a surface of its own, so the model can miss the growth of an oxide that ends a real window. The cycles ended sooner only where they repeated exactly, or were very slow to integrate. Any others are marked as still changing if their deposit varied by over 5% plus 0.005 atoms a nm² in the last 30, unless they swing. A swing's mean can depend on the time steps. The metal and each calculated compound of the film's two elements can grow, with no barrier to nucleation or to mixing, though a bare metal atom reaches a compound only through its pure solid, and one atomic layer of the earlier film can react in each cycle, or in the whole of a reactant's run by itself. Many windows rest on that depth. Pt2Si3 is left out, as it's unstable to PtSi and Si at 300 °C in all four functionals. Si or B that nothing takes up stays adsorbed, so its dose limits itself by assumption. Bare foreign adatoms that are under 1e-20 a site name no solid, unless the face also holds islands of them, or bare carbon chains. A gas whose solids weren't calculated is assumed to have another halide's vapour pressure: PtCl2 takes PtI2's. In rev-vdW-DF2 at 300 °C, 37 pairs of one metal's like chlorides, bromides and iodides, of which at least one was under 100 Pa, differed by a mean 0.8 powers of ten (6% of the free energy of vaporisation), and Mo's and Rh's fluorides by up to 4.", "crowding": "A fragment's binding weakens as in DFT's layers of it, or of one with the same two or more atoms other than H, and steeply beyond the densest, which a small cell can make too sharp for a large ligand. Any other, and NH3, is raised by the layer's spreading pressure times its van der Waals footprint, and if it's volatile by at most its binding. Any attraction in DFT's layers is left out, unless single atoms gather into islands. A gas with a calculated vapour pressure counts as volatile above 1e-4 Pa, a sharp switch that can itself start or stop the growth. Only this cycle's own layers lend their curves, so another cycle on this face may crowd the same fragment differently. A molecule that may lie on top of the layer takes almost no room, so one that evaporates slowly can pile up past a layer. A metal complex's saddle is raised as its reactants are, and any other by the mean of its two sides. There are no hydrogen bonds between unlike species, so NH3 and H2O are hindered too much. In 5678 of our rev-vdW-DF2 calculations of a fragment or a saddle in a layer of another, made after this rule was chosen, the mean rise was 0.52 eV, and 0.80 eV by this rule, whose mean error was 0.50 eV (77% of the rises' mean size). 40% of those layers were of O, CO, Cl or F, and 75% on pure metals. A full layer can jam, since a step's products need their whole size in it, which can give a false lack of growth. Growth can be very sensitive to those sizes: making one residue 7% smaller cut one cycle's a hundredfold, and giving fragments that differ only in H their own sizes, in place of one, moved some onsets by over 200 K, in several functionals alike. The model also assumes that H crowds only H, that bare metal atoms crowd only each other, that a co-reactant's own O, N, halogen, Si, B, Al or Zn species crowd only each other (but for O beside a halide or oxide precursor), and that all the rest crowd each other. In DFT's layers those groups do crowd each other. The assumption stands in for a real layer's defects and for reactions on top of it, so the groups' amounts can add up to more than a real face holds. One further run has a single group. Where a layer was calculated in two cells, and its lone fragment binds more strongly in the wider one than in the narrower, that gain is left out, as is any smaller repulsion."}, "checks_against_measurements": ["This model missed our pass mark against published processes (70% of each outcome right, and temperatures within 50 K, better than guessing their median and 75% in order). So did an earlier version, whose cases guided its changes. It ran at its own doses, on flat faces, and is fitted to no case, but wasn't built blind to any. Growth counted, self-limited or not, at any temperature that the paper tried, unless one foreign solid stayed favoured. The figures are rev-vdW-DF2's. Its new cases are too few for a pass. Of 6 processes that grew the metal, it grew it in 3, but all of those are just old cases with one more dose. In 6 that grew an oxide or a nitride, it grew no metal, but nothing else either. For 7 precursors, its temperatures of decomposition were a mean 219 K from the published ones (42% of the absolute temperature; +162 K with its sign), or 120 K (23%; +40 K) if their carbon can become graphite, against 85 K for guessing their median. Many of the published ones are only upper bounds, and one is disputed. On the old cases, which are no test of the changes, it grew the metal in 19 of the 24 that did (RPBE in 4, and rev-vdW-DF2 in 2 if every adsorbate crowds every other), and wrongly in 3 of the 11 that didn't. It was off by 78 K (16%; +58 K) in 18 lowest reported temperatures of growth, against 47 K for guessing, and by 267 K (50%; +255 K) in 8 of decomposition, or 126 K (24%; +37 K) with graphite, against 86 K. Temperatures outside 50 to 650 °C count as those ends, and without graphite 9 of the 15 precursors didn't decompose below 650 °C. Most of the processes that grew the metal burn the ligands of Ru, Rh or Ir, and none confirms the model's growth from a chloride, or of a silicide or an aluminide.", "Against the tabulated enthalpies of 26 whole reactions of 12 precursors (halides, carbonyls and RuO₄), for each molecule of precursor, the mean absolute error was 1.57 eV (47% of the mean size) in rev-vdW-DF2, 1.59 (47%) in r²SCAN+rVV10, 1.94 (57%) in optB88-vdW and 1.76 (52%) in RPBE. Every one was too far uphill in every method, so the methods' spread doesn't show this error. VASP repeated three of them in all but RPBE, and was a further 0.05 to 0.36 eV uphill (2% to 13% of the error). In rev-vdW-DF2, 93 differences between them of over 0.3 eV (5.1 on average) were 15% off, and 95% had the right sign. So rev-vdW-DF2 missed our pass mark (0.5 eV and 15%). For 3 that burn two precursors' ligands, the mean absolute error was 5.53 eV (8.9% of the mean size) in rev-vdW-DF2, 4.46 (7.1%) in r²SCAN+rVV10, 5.67 (9.1%) in optB88-vdW and 4.88 (7.8%) in RPBE. So rev-vdW-DF2 missed our pass mark (the same).", "Against 15 barriers of small molecules on Ru, Rh, Ir and NiAl, derived from measurements (three are those of functionals that match molecular beams, one of them RPBE), the mean absolute error was 0.41 eV (46% of the mean size) in rev-vdW-DF2, 0.50 (55%) in r²SCAN+rVV10, 0.35 (39%) in optB88-vdW and 0.16 (18%) in RPBE. On average rev-vdW-DF2 put the 7 from the gas 0.56 eV (77%) too low, the 5 splittings on the surface 0.29 eV (31%) too low and the 3 recombinations 0.28 eV (22%) too high. In rev-vdW-DF2, 29 differences between them of over 0.2 eV (0.87 on average) were 58% off, and 86% had the right sign. So rev-vdW-DF2 missed our pass mark (0.2 eV and 25%, with differences under 50% off and 85% right in sign). RPBE met it. Trends between faces are barely tested. No measured case had a halogen, a precursor or a large ligand, or was on Mo or a silicide.", "Against 9 binding energies of H, O and small molecules on Ru, Rh and Ir, derived from measurements, the mean absolute error was 0.33 eV (29% of the mean size) in rev-vdW-DF2, 0.49 (43%) in r²SCAN+rVV10, 0.33 (29%) in optB88-vdW and 0.29 (25%) in RPBE. In rev-vdW-DF2, all of them were too strong. RPBE's error is mostly that of NH₃ and two alkanes, which it binds too weakly or not at all. In rev-vdW-DF2, 7 differences between them of over 0.2 eV (0.61 on average) were 25% off, and 100% had the right sign. So rev-vdW-DF2 missed our pass mark (0.2 eV and 25%, with differences under 50% off and 85% right in sign). Trends between faces are barely tested. No measured case had a halogen, a precursor or a large ligand, or was on Mo or a compound."], "this_network": {"fragments": 85, "steps": {"with a saddle": 116, "with no saddle on their lowest proposed path": 4, "with an estimated top": 2, "dropped, since a fragment of theirs falls apart by itself": 2}, "layers": 17}, "how_steps_are_given": "Each functional's list is the reaction energy and the barrier (electronic, in eV), and log10 of the rate constant per second at 200, 300 and 400 °C. All are for the bare face, and count from reactants that lie apart, so crowding changes them. A rate is the constant times each reactant's coverage, and a landing's is for one site at its dose's pressure. The bonds and the prefactor are rev-vdW-DF2's, and the prefactor goes with the electronic barrier at 300 °C. The lists of fastest steps rank only scissions, chosen transfers and desorption, and not additions or most other reverse steps, which may be faster.", "cycle": {"simulation": "rev-vdW-DF2's at 375 °C", "outcome": "self-limited growth, off the film's composition", "its last cycle's balance for each Pt atom, to two figures, without traces but with side reactions, which an endless supply of gas can make huge": "Pt(acac)2(g) + 1.1 H2(g) → 0.023 Pt2Si(s) + 0.035 Pt3Si(s) + 0.85 Pt(s) + 1.5 CH3C(O)CHCCH2(g) + 0.44 CH2CCHCCH(g) + 0.18 HCl(g) + 2.5 H2O(g)", "route": "One closed route along that cycle's net flows, for one unit of Pt. Others run beside it, so its net reaction needn't be the balance. On balance this route takes up no Si2Cl6.", "net": {"reaction": "Pt(acac)2(g) + H2(g) → Pt(s) + 2 CH3C(O)CHCCH2(g) + 2 H2O(g)", "electronic energy, and free energy at 200, 300 and 400 °C with each gas at 1 bar, in eV": {"rev-vdW-DF2": [2.29, 0.2, -0.22, -0.63], "r²SCAN+rVV10": [2.49, 0.39, -0.03, -0.44], "optB88-vdW": [2.39, 0.29, -0.13, -0.54], "RPBE": [1.75, -0.34, -0.76, -1.17]}, "agreement": "The functionals agree on the sign at 300 °C, where they differ by up to 0.73 eV, or 256% of its mean size.", "by_other_methods": {"about": "Enthalpy at 298 K, partly from measurement. The gases and the solid's free atoms are in each method, in Gaussians, with rev-vdW-DF2's vibrations. The atoms condense by their elements' measured enthalpies of sublimation (CRC Handbook, 2000), and a compound forms from its elements in rev-vdW-DF2. It has no spin–orbit coupling, whose lowering of a heavy atom would put deposition further downhill. No rate or simulation uses it. Against the tabulated enthalpies of 12 reductions of gaseous halides and oxides by H₂, the mean absolute error was 0.46 eV (20% of the mean size) in ωB97M-V, 0.55 (23%) in ωB97M(2) and 0.35 (15%) in CCSD(T). So ωB97M-V missed our pass mark (0.5 eV and 15%). On the 26 reactions by which the slabs' methods were checked, the mean absolute error was 0.72 eV (21% of the mean size) in ωB97M-V, 0.85 (25%) in ωB97M(2) and 0.32 (9.4%) in CCSD(T). On the 3 that burn ligands, the mean absolute error was 1.68 eV (2.7% of the mean size) in ωB97M-V, 1.68 (2.7%) in ωB97M(2) and 0.32 (2.1%) in CCSD(T) (on the 1 that gave a value). No scored case had Rh or Ir.", "enthalpy_at_25_°C_eV": {"CCSD(T)": 1.67, "ωB97M-V": 1.5, "ωB97M(2)": 2.03}}}, "doses": [{"dose": "Pt(acac)2", "sum": "Pt(acac)2(g) → Pt(s) + 2 CH2C(O)CHC(CH2)O* + 2 H2(g)", "steps": [{"step": "Pt(acac)2(g) → Pt(acac)2*", "rev-vdW-DF2": [-2.11, 0.0, 3.6, 3.6, 3.5], "r²SCAN+rVV10": [-2.62, 0.0, 3.6, 3.6, 3.5], "optB88-vdW": [-2.31, 0.0, 3.6, 3.6, 3.5], "RPBE": [-0.41, 0.0, 2.7, 2.1, 1.7]}, {"step": "Pt(acac)2* → Pt(acac)* + acac*", "note": "Its top is the highest of several saddles.", "rev-vdW-DF2": [-3.31, 0.2, 9.6, 9.9, 10.1], "r²SCAN+rVV10": [-3.7, 0.18, 9.8, 10.1, 10.3], "optB88-vdW": [-3.17, 0.3, 8.6, 9.1, 9.4], "RPBE": [-2.72, 0.82, 3.0, 4.5, 5.5], "bonds_at_the_saddle": "Pt–O 2.01 Å", "log10_prefactor": 11.7}, {"step": "Pt(acac)* → Pt* + acac*", "rev-vdW-DF2": [0.43, 0.53, 7.5, 8.5, 9.2], "r²SCAN+rVV10": [0.45, 0.6, 6.8, 7.9, 8.7], "optB88-vdW": [0.39, 0.48, 8.0, 8.9, 9.6], "RPBE": [0.25, 0.52, 7.6, 8.6, 9.3], "bonds_at_the_saddle": "Pt–C 2.99 Å", "log10_prefactor": 13.2}, {"step": "acac* → CH3C(O)CHC(CH2)O* + H*", "times": "2", "rev-vdW-DF2": [-0.62, 0.39, 8.8, 9.3, 9.7], "r²SCAN+rVV10": [-0.81, 0.37, 9.1, 9.5, 9.9], "optB88-vdW": [-0.57, 0.42, 8.5, 9.1, 9.5], "RPBE": [-0.26, 0.7, 5.5, 6.6, 7.4], "bonds_at_the_saddle": "C–H 1.44 Å", "log10_prefactor": 12.8}, {"step": "CH3C(O)CHC(CH2)O* → CH2C(O)CHC(CH2)O* + H*", "times": "2", "rev-vdW-DF2": [-0.31, 0.65, 6.3, 7.3, 8.0], "r²SCAN+rVV10": [-0.47, 0.66, 6.2, 7.3, 8.0], "optB88-vdW": [-0.3, 0.67, 6.1, 7.2, 7.9], "RPBE": [-0.14, 0.8, 4.7, 6.0, 6.9], "bonds_at_the_saddle": "C–H 1.91 Å", "log10_prefactor": 13.0}, {"step": "2 H* → H2*", "times": "2", "rev-vdW-DF2": [1.66, -3.5, -0.6, 1.4], "r²SCAN+rVV10": [1.59, 1.9, -6.1, -2.7, -0.3], "optB88-vdW": [1.2, 1.7, -4.0, -1.0, 1.1], "RPBE": [1.2, 1.7, -3.9, -0.9, 1.2], "bonds_at_the_saddle": "H–H 0.98 Å", "log10_prefactor": 14.0}, {"step": "H2* → H2(g)", "times": "2", "rev-vdW-DF2": [0.05, 0.05, 11.8, 11.7, 11.6], "r²SCAN+rVV10": [0.05, 0.05, 11.8, 11.8, 11.7], "optB88-vdW": [0.07, 0.07, 11.6, 11.5, 11.5], "RPBE": [-0.01, 0.0, 12.4, 12.3, 12.1], "log10_prefactor": 12.2}, {"step": "Pt* → Pt(s)", "reaction_energy_eV": {"rev-vdW-DF2": -0.51, "r²SCAN+rVV10": -0.51, "optB88-vdW": -0.49, "RPBE": -0.42}}]}, {"dose": "H2", "sum": "2 CH2C(O)CHC(CH2)O* + 3 H2(g) → 2 CH3C(O)CHCCH2(g) + 2 H2O(g)", "steps": [{"step": "H2(g) → H2*", "times": "3", "rev-vdW-DF2": [-0.05, 0.0, 5.8, 5.7, 5.7], "r²SCAN+rVV10": [-0.05, 0.0, 5.8, 5.7, 5.7], "optB88-vdW": [-0.07, 0.0, 5.8, 5.7, 5.7], "RPBE": [0.01, 0.01, 5.8, 5.7, 5.7]}, {"step": "H2* → 2 H*", "times": "3", "rev-vdW-DF2": [0.43, 6.1, 6.7, 7.1], "r²SCAN+rVV10": [-1.59, 0.31, 7.4, 7.8, 8.0], "optB88-vdW": [-1.2, 0.5, 5.3, 6.1, 6.6], "RPBE": [-1.2, 0.5, 5.4, 6.1, 6.6], "bonds_at_the_saddle": "H–H 0.98 Å", "log10_prefactor": 10.5}, {"step": "CH2C(O)CHC(CH2)O* + H* → CH3C(O)CHC(CH2)O*", "times": "2", "rev-vdW-DF2": [0.31, 0.96, 3.0, 4.7, 5.9], "r²SCAN+rVV10": [0.47, 1.13, 1.2, 3.3, 4.7], "optB88-vdW": [0.3, 0.97, 2.9, 4.6, 5.9], "RPBE": [0.14, 0.94, 3.2, 4.9, 6.1], "bonds_at_the_saddle": "C–H 1.91 Å", "log10_prefactor": 13.2}, {"step": "CH3C(O)CHC(CH2)O* → CH3C(O)CHCCH2* + O*", "times": "2", "rev-vdW-DF2": [0.16, 1.34, -0.2, 2.3, 4.0], "r²SCAN+rVV10": [0.13, 1.38, -0.6, 2.0, 3.7], "optB88-vdW": [0.03, 1.33, 0.0, 2.5, 4.2], "RPBE": [-0.22, 1.09, 2.5, 4.5, 5.9], "bonds_at_the_saddle": "C–O 2.31 Å", "log10_prefactor": 14.1}, {"step": "CH3C(O)CHCCH2* → CH3C(O)CHCCH2(g)", "times": "2", "rev-vdW-DF2": [3.31, 3.31, -14.2, -8.3, -4.1], "r²SCAN+rVV10": [3.77, 3.77, -19.2, -12.4, -7.6], "optB88-vdW": [3.33, 3.33, -14.5, -8.5, -4.3], "RPBE": [2.27, 2.27, -3.2, 0.8, 3.6], "log10_prefactor": 20.8}, {"step": "H* + O* → OH*", "times": "2", "rev-vdW-DF2": [-0.42, 1.13, 1.7, 3.7, 5.2], "r²SCAN+rVV10": [-0.37, 1.33, -0.3, 2.0, 3.7], "optB88-vdW": [-0.32, 1.24, 0.6, 2.8, 4.4], "RPBE": [-0.47, 1.14, 1.7, 3.7, 5.1], "bonds_at_the_saddle": "O–H 1.67 Å", "log10_prefactor": 13.7}, {"step": "OH* + H* → H2O*", "times": "2", "rev-vdW-DF2": [1.58, 1.87, -7.1, -3.7, -1.3], "r²SCAN+rVV10": [1.81, 2.12, -9.7, -5.8, -3.1], "optB88-vdW": [1.65, 1.97, -8.1, -4.5, -2.0], "RPBE": [1.65, 2.0, -8.4, -4.8, -2.2], "bonds_at_the_saddle": "O–H 1.25 Å", "log10_prefactor": 12.8}, {"step": "H2O* → H2O(g)", "times": "2", "rev-vdW-DF2": [0.53, 0.53, 10.4, 11.2, 11.7], "r²SCAN+rVV10": [0.71, 0.71, 8.5, 9.7, 10.4], "optB88-vdW": [0.5, 0.5, 10.7, 11.5, 12.0], "RPBE": [0.16, 0.16, 13.0, 13.1, 13.1], "log10_prefactor": 15.9}]}]}, "competing_reactions": {"fastest_steps_of_each_reactant_and_ligand": {"Pt(acac)2*": [{"step": "Pt(acac)2* → Pt(acac)* + acac*", "values": "as above"}, {"step": "Pt(acac)2* → Pt(CH3C(O)CHC(CH2)O)(acac)* + H*", "rev-vdW-DF2": [-2.68, 0.94, 2.6, 4.0, 5.0], "r²SCAN+rVV10": [-3.15, 0.92, 2.8, 4.2, 5.2], "optB88-vdW": [-2.63, 1.07, 1.3, 2.9, 4.1], "RPBE": [-2.43, 1.63, -4.7, -2.0, -0.1], "bonds_at_the_saddle": "C–H 1.59 Å", "log10_prefactor": 12.3}, {"step": "Pt(acac)2* + H* → Pt(acac)* + Hacac*", "note": "Its top is the highest of several saddles.", "rev-vdW-DF2": [-2.72, -1.0, 1.2, 2.7], "r²SCAN+rVV10": [-2.95, 1.38, -2.6, -0.2, 1.6], "optB88-vdW": [-2.54, 1.33, -2.1, 0.3, 1.9], "RPBE": [-2.01, 1.97, -8.9, -5.3, -2.8], "bonds_at_the_saddle": "Pt–O 2.03 Å, O–H 2.60 Å", "log10_prefactor": 12.0}, {"step": "Pt(acac)2* → Pt(acac)2(g)", "rev-vdW-DF2": [2.11, 2.11, -4.2, -0.4, 2.3], "r²SCAN+rVV10": [2.62, 2.62, -9.6, -4.8, -1.5], "optB88-vdW": [2.31, 2.31, -6.3, -2.1, 0.8], "RPBE": [0.41, 0.41, 13.0, 13.1, 13.1], "log10_prefactor": 18.2}], "Si2Cl6*": [{"step": "Si2Cl6* → Si2Cl6(g)", "rev-vdW-DF2": [0.51, 0.51, 12.1, 12.9, 13.1], "r²SCAN+rVV10": [0.57, 0.57, 11.5, 12.3, 12.9], "optB88-vdW": [0.67, 0.67, 10.4, 11.4, 12.1], "RPBE": [-0.34, 0.0, 13.0, 13.1, 13.1], "log10_prefactor": 17.3}, {"step": "Si2Cl6* → SiCl2SiCl3* + Cl*", "rev-vdW-DF2": [-1.53, 0.41, 8.0, 8.7, 9.3], "r²SCAN+rVV10": [-1.79, 0.38, 8.3, 9.0, 9.5], "optB88-vdW": [-1.5, 0.46, 7.5, 8.3, 8.9], "RPBE": [-1.31, 0.84, 3.4, 4.9, 6.0], "bonds_at_the_saddle": "Si–Cl 2.21 Å", "log10_prefactor": 12.3}, {"step": "Si2Cl6* → 2 SiCl3*", "note": "Its top is the highest of several saddles.", "rev-vdW-DF2": [-1.73, 0.45, 7.7, 8.5, 9.1], "r²SCAN+rVV10": [-2.02, 0.43, 8.0, 8.7, 9.3], "optB88-vdW": [-1.68, 0.51, 7.0, 8.0, 8.6], "RPBE": [-1.48, 0.94, 2.5, 4.2, 5.4], "bonds_at_the_saddle": "Si–Si 2.40 Å", "log10_prefactor": 12.5}], "H2*": [{"step": "H2* → H2(g)", "values": "as above"}, {"step": "H2* → 2 H*", "values": "as above"}], "acac*": [{"step": "acac* → CH3C(O)CHC(CH2)O* + H*", "values": "as above"}]}, "the_precursor_alone": {"about": "One dose and purge of the precursor on the clean face at 400 °C, in rev-vdW-DF2's simulation.", "gases_given_off_less_taken_up_per_nm2": {"H2(g)": 3.3, "Pt(acac)2(g)": -1.7, "CH3C(O)CHCCH2(g)": 1.4, "CH2CCHCCH(g)": 0.72, "CH2CHCHCCH2(g)": 0.052, "H2O(g)": 0.0069}, "left_on_each_nm2": {"O*": 3.7, "CH2C(O)CHC(CH2)O*": 0.83, "CHCCHCCH*": 0.4, "H*": 0.21, "OH*": 0.21, "CH2CCHCCH*": 0.079}, "one_of_its_routes": "5 PtSi(s) + Pt(acac)2(g) → Pt6Si5(s) + 2 CH3C(O)CHCCH2(g) + H2(g) + 2 O*", "steps": [{"step": "Pt(acac)2(g) → Pt(acac)2*", "values": "as above"}, {"step": "Pt(acac)2* → Pt(acac)* + acac*", "values": "as above"}, {"step": "Pt(acac)* → Pt* + acac*", "values": "as above"}, {"step": "acac* → CH3C(O)CHC(CH2)O* + H*", "times": "2", "values": "as above"}, {"step": "CH3C(O)CHC(CH2)O* → CH3C(O)CHCCH2* + O*", "times": "2", "values": "as above"}, {"step": "CH3C(O)CHCCH2* → CH3C(O)CHCCH2(g)", "times": "2", "values": "as above"}, {"step": "2 H* → H2*", "values": "as above"}, {"step": "H2* → H2(g)", "values": "as above"}, {"step": "Pt* → Pt(s)", "values": "as above"}, {"step": "6 PtSi(s) → Pt6Si5(s) + Si*", "reaction_energy_eV": {"rev-vdW-DF2": 0.8, "r²SCAN+rVV10": 0.7, "optB88-vdW": 0.73, "RPBE": 0.7}}, {"step": "Pt(s) + Si* → PtSi(s)", "reaction_energy_eV": {"rev-vdW-DF2": -1.54, "r²SCAN+rVV10": -1.6, "optB88-vdW": -1.52, "RPBE": -1.53}}]}, "by_thermodynamics": {"about": "Each reactant's most favourable overall reaction by itself or with the film, whatever its rate, among the calculated solids and this network's gases, by rev-vdW-DF2's free energy at 300 °C.", "Pt(acac)2": {"reaction": "5 PtSi(s) + Pt(acac)2(g) → 3 Pt2Si(s) + 2 SiO2(s) + 13/2 C(s) + 7/2 CH4(g)", "electronic energy, and free energy at 200, 300 and 400 °C with each gas at 1 bar, in eV": {"rev-vdW-DF2": [-13.15, -14.18, -14.36, -14.52], "r²SCAN+rVV10": [-14.5, -15.54, -15.71, -15.87], "optB88-vdW": [-13.81, -14.85, -15.02, -15.18], "RPBE": [-11.57, -12.6, -12.78, -12.94]}, "agreement": "The functionals agree on the sign at 300 °C, where they differ by up to 2.93 eV, or 20% of its mean size."}, "Si2Cl6": {"reaction": "Si2Cl6(g) → 1/2 Si(s) + 3/2 SiCl4(g)", "electronic energy, and free energy at 200, 300 and 400 °C with each gas at 1 bar, in eV": {"rev-vdW-DF2": [-0.11, -0.37, -0.41, -0.46], "r²SCAN+rVV10": [-0.16, -0.42, -0.46, -0.51], "optB88-vdW": [-0.07, -0.33, -0.38, -0.42], "RPBE": [-0.11, -0.38, -0.42, -0.47]}, "agreement": "The functionals agree on the sign at 300 °C, where they differ by up to 0.08 eV, or 19% of its mean size."}, "H2": "none"}, "decomposition_in_the_gas": {"method": "Single points in Gaussian bases in our DFT code, on PBE0-D3(BJ) structures, for the single steps that a search with the learned potential OrbMol-v2 found likeliest. Saddles have transition-state theory's rates, and bonds that break without one a ceiling, from rejoining at every collision. The rates are for 10 Pa of the vapour in 100 Pa of N2, and are forward ones alone, so less is lost where the products rejoin. Surfaces, chains and routes of several steps aren't counted, and can be far faster. Against 5 measured rates of silanes' and aluminium alkyls' eliminations at high pressure, the rates were off by a mean factor of 18.1 in ωB97M-V, 19.8 in PBE0-D3(BJ) and 86.0 in r²SCAN-D4. As free-energy barriers, in ωB97M-V, 8 differences between them of over 0.2 eV (0.68 on average) were 29% off, and 100% had the right sign. So ωB97M-V missed our pass mark (tenfold, with differences under 50% off and 85% right in sign). No transition metal's rate was checked, nor the slowing at low pressure. These rates aren't in the simulation.", "Pt(acac)2": {"fastest_at_400_°C": "Pt(acac)2 → Pt(acac)(CH3) + CH3C(O)CHCO", "log10 of a ceiling on the calculated channels' forward rate per second at 200, 300 and 400 °C": {"ωB97M-V": [-11.1, -5.2, -1.1], "PBE0-D3(BJ)": [-12.0, -6.0, -1.7], "r²SCAN-D4": [-11.6, -5.7, -1.6], "ωB97M(2)": [-12.4, -6.3, -2.0], "CCSD(T)": [-11.7, -5.7, -1.5]}}, "Si2Cl6": {"fastest_at_400_°C": "Si2Cl6 → SiCl4 + SiCl2", "log10 of the calculated channels' forward rate per second at 200, 300 and 400 °C": {"ωB97M-V": [-7.2, -3.5, -1.0], "PBE0-D3(BJ)": [-7.7, -3.9, -1.3], "r²SCAN-D4": [-7.7, -4.0, -1.3], "ωB97M(2)": [-8.3, -4.4, -1.7], "CCSD(T)": [-8.8, -4.8, -2.1]}}, "H2": {"fastest_at_400_°C": "H2 → 2 H", "log10 of a ceiling on the calculated channels' forward rate per second at 200, 300 and 400 °C": {"ωB97M-V": [-39.8, -31.6, -25.8], "PBE0-D3(BJ)": [-38.0, -30.1, -24.5], "r²SCAN-D4": [-39.4, -31.3, -25.6], "ωB97M(2)": [-39.8, -31.6, -25.8], "CCSD(T)": [-40.2, -31.9, -26.1]}}}}, "simulated_growth": {"about": "Simulated every 25 °C. Growth is the metal's atoms a nm² in the last cycle, and counts from 0.15. It's unlimited, as in chemical vapour deposition, if it's over 30 or if a dose of the precursor by itself still deposits over a quarter as much after 200 to 1,900 s of it, on the shared steps, which lack any traps or routes that this cycle's add. That deposit may then still be changing, by tenfold or more. What one reactant deposits otherwise is named at about that share, and etching is a net loss of the metal. Such rates assume an endless supply of gas. Self-limited growth needn't be saturated, since the cycle may clear the residues that stop a reactant by itself. A window is where growth is self-limited, the metal's share of the deposit is within 9 at.% of the film's, the precursor doesn't go on depositing with its residues, and no foreign solid is named. One is named only if it's favoured at the end of every dose (in unlimited growth, of the precursor's), among the elements and the incomplete set of compounds, nearly all binary, that were calculated. The face also has to hold over one atom a nm² of each of its foreign elements, even if only in whole ligands, so a solid may be favoured within a window too. Of several, the one that gains most for each of its atoms is named, though another may be more stable. All four functionals put every checked deposition from a halide, a carbonyl or RuO4 too far uphill, by about half of its enthalpy's mean size, so a lack of growth, or etching, may be false even where they agree.", "doubt": "At 550 to 625 °C in rev-vdW-DF2; 625 to 650 °C in r²SCAN+rVV10 the deposit's ratio of Si to Pt is over an eighth off 1, so some or all of it is another silicide or the metal, though it counts as PtSi. The precursor's carbon has no sink in the model's main runs, so any that stays shuts the face, and limits the growth by assumption. A lack of deposition by the precursor alone, or a window's upper end, is therefore no sign that it's stable. In the other limit, if its carbon can also become graphite with no barrier, which may be too easy, the precursor alone still stops up to 650 °C in rev-vdW-DF2. Other residues, or fragments that don't reach bare C, can still shut the face, so that is no sign of stability either. At 300 °C in rev-vdW-DF2, where no growth is given, Pt starts to deposit within 200 more cycles, though perhaps not as the pure film. A functional was run so long at one temperature at most, so growth may start late at others too. Near or below the simulated amounts of Pt* and O*, DFT's layers rebuild the face or react, so their saturation is unsure, and a real face may go on reacting.", "rev-vdW-DF2": {"outcomes": {"50 to 300 °C": "no growth of PtSi, with solid SiO2 favoured", "325 to 350 °C": "self-limited growth, off the film's composition, with solid SiO2 favoured", "375 to 525 °C": "self-limited growth, off the film's composition", "550 to 625 °C": "self-limited growth", "650 °C": "self-limited growth, off the film's composition"}, "°C": [100, 150, 200, 250, 300, 350, 400], "Pt in a cycle": [0, 0, 0, 0.031, 0.0052, 0.45, 0.69], "Si in a cycle": [0, 0, 0, 0, 0, 0.01, 0.093], "Pt from the precursor alone, with no sink for its carbon": [0, 0, 0, 0, 0, 0, 0], "Pt from the precursor alone, if its residues can form solids, and its carbon graphite, with no barrier": [0, 0, 0, 0, 0, 0, 0], "still_changing_in_the_last_cycle": "275 °C", "earlier_cycles_that_did_grow_where_the_last_doesn't,_if_ten_or_more": {"300 °C": 35}, "C left in broken ligands by its first dose": [14, 14, 13, 13, 13, 11, 6.7], "at_300_°C_where_the_cycles_give_no_growth": {"left_on_each_nm2": {"Pt*": 11, "Cl*": 5.1, "O*": 2.9, "OH*": 2.8}, "Pt in a cycle, as the mean of the last 20 of 200 more": 0.17, "most_limiting_step": "None was confirmed. Making Pt(acac)2* → Pt(acac)* + acac* ten times faster both ways raises the growth a few cycles later from 0.0057 to 0.22, the most of 27 tried that pile up no residue, but that gain fades. Over the last 20 of 200 more cycles the mean growth is 0.2 with that haste, and 0.17 without. No other step was followed so long."}}, "r²SCAN+rVV10": {"outcomes": {"50 to 325 °C": "no growth of PtSi, with solid SiO2 favoured", "350 to 400 °C": "self-limited growth, off the film's composition, with solid SiO2 favoured", "425 to 600 °C": "self-limited growth, off the film's composition", "625 to 650 °C": "self-limited growth"}, "°C": [100, 150, 200, 250, 300, 350, 400], "Pt in a cycle": [0, 0, 0, 0.011, 0.019, 0.18, 0.61], "Si in a cycle": [0, 0, 0, 0, 0, 0, 0], "Pt from the precursor alone, with no sink for its carbon": [0, 0, 0, 0, 0, 0, 0], "Pt from the precursor alone, if its residues can form solids, and its carbon graphite, with no barrier": [0, 0, 0, 0, 0, 0, 0], "still_changing_in_the_last_cycle": "350 °C", "earlier_cycles_that_did_grow_where_the_last_doesn't,_if_ten_or_more": {"325 °C": 16}, "C left in broken ligands by its first dose": [19, 17, 16, 15, 14, 14, 11], "at_325_°C_where_the_cycles_give_no_growth": {"left_on_each_nm2": {"O*": 8.9, "Cl*": 5.1, "H*": 5.0, "Pt*": 2.6}, "most_limiting_step": "None was confirmed. Making Cl* + H* → HCl* ten times faster both ways raises the growth a few cycles later from 0.00042 to 0.0019, the most of 16 tried that pile up no residue, but that gain fades. Over the last 20 of 200 more cycles the mean growth is 0.062 with that haste, and 0.062 without. No other step was followed so long."}}, "optB88-vdW": {"outcomes": {"50 to 425 °C": "no growth of PtSi, with solid SiO2 favoured", "450 to 600 °C": "self-limited growth, with solid SiO2 favoured", "625 °C": "self-limited growth, off the film's composition, with solid SiO2 favoured", "650 °C": "self-limited growth, off the film's composition"}, "°C": [100, 150, 200, 250, 300, 350, 400], "Pt in a cycle": [0, 0, 0, 0.0052, 0, 0.013, 0.068], "Si in a cycle": [0, 0, 0, 0, 0, 0.0066, 0.043], "Pt from the precursor alone, with no sink for its carbon": [0, 0, 0, 0, 0, 0, 0], "Pt from the precursor alone, if its residues can form solids, and its carbon graphite, with no barrier": [0, 0, 0, 0, 0, 0, 0], "still_changing_in_the_last_cycle": "275 °C", "C left in broken ligands by its first dose": [19, 17, 16, 14, 13, 10, 5.0], "at_400_°C_where_the_cycles_give_no_growth": {"left_on_each_nm2": {"O*": 7.7, "Cl*": 4.9, "H*": 0.12}, "most_limiting_step": "OH* + H* → H2O*, in the dose and purge of H2. Its barrier on the bare face is 1.97 eV. Made ten times faster both ways, it raises the growth a few cycles later from 0.068 to 0.51, the most of 19 tried that pile up no residue. Over the last 20 of 200 more cycles the mean growth is 0.51 with that haste, and 0.068 without."}}, "RPBE": {"outcomes": {"50 to 650 °C": "no growth of PtSi"}, "°C": [100, 150, 200, 250, 300, 350, 400], "Pt in a cycle": [0, 0, 0, 0, 0, 0, 0], "Si in a cycle": [0, 0, 0, 0, 0, 0, 0], "Pt from the precursor alone, with no sink for its carbon": [0, 0, 0, 0, 0, 0, 0], "Pt from the precursor alone, if its residues can form solids, and its carbon graphite, with no barrier": [0, 0, 0, 0, 0, 0, 0], "C left in broken ligands by its first dose": [0, 0, 0, 0, 0, 0, 0], "at_400_°C_where_the_cycles_give_no_growth": {"left_on_each_nm2": {"Si*": 0.11, "H*": 0.1}, "most_limiting_step": "Pt(acac)2* → Pt(acac)* + acac*, in the dose and purge of Pt(acac)2. Its barrier on the bare face is 0.82 eV. Made ten times faster both ways, it raises the growth a few cycles later from 3.1e-05 to 0.00031, the most of 16 tried that pile up no residue. Over the last 20 of 200 more cycles the mean growth is 0.0003 with that haste, and 3.1e-05 without."}}, "rev-vdW-DF2, if every adsorbate crowds every other": {"50 to 400 °C": "no growth of PtSi, with solid SiO2 favoured", "425 to 500 °C": "self-limited growth, off the film's composition, with solid SiO2 favoured", "525 to 650 °C": "self-limited growth, off the film's composition"}, "rev-vdW-DF2, if a metal atom can join or leave the film with one halogen, as at a kink": {"50 to 300 °C": "no growth of PtSi, with solid SiO2 favoured", "325 to 350 °C": "self-limited growth, off the film's composition, with solid SiO2 favoured", "375 to 525 °C": "self-limited growth, off the film's composition", "550 to 625 °C": "self-limited growth", "650 °C": "self-limited growth, off the film's composition"}}, "one_simulated_cycle": {"about": "Cycle 100 of rev-vdW-DF2's simulation at 375 °C, on each nm². Only the largest amounts are given.", "doses": [{"dose": "Pt(acac)2", "gases_given_off_less_taken_up": {"H2(g)": 1.7, "Pt(acac)2(g)": -0.53, "CH3C(O)CHCCH2(g)": 0.24, "CH2CCHCCH(g)": 0.046, "H2O(g)": 0.013}, "left_after_its_purge": {"Pt*": 13, "O*": 5.0, "Cl*": 5.0, "CH2C(O)CHC(CH2)O*": 0.76, "H*": 0.16, "OH*": 0.15}, "change_in_solids": {"Pt(s)": 0.53}}, {"dose": "Si2Cl6", "gases_given_off_less_taken_up": {"H2(g)": 0.15, "CH2CCHCCH(g)": 0.064, "CH3C(O)CHCCH2(g)": 0.019, "Si2Cl6(g)": -0.015}, "left_after_its_purge": {"Pt*": 13, "O*": 5.4, "Cl*": 5.1, "CH2C(O)CHC(CH2)O*": 0.59, "OH*": 0.12, "CHCCHCCH*": 0.11}, "change_in_solids": {"Pt(s)": -0.06, "Pt2Si(s)": 0.033}}, {"dose": "H2", "gases_given_off_less_taken_up": {"H2(g)": -2.4, "H2O(g)": 1.3, "CH3C(O)CHCCH2(g)": 0.55, "CH2CCHCCH(g)": 0.12, "HCl(g)": 0.086, "CH2CHCHCCH2(g)": 0.013}, "left_after_its_purge": {"Pt*": 13, "Cl*": 5.0, "O*": 3.5, "OH*": 1.4, "H*": 0.39}, "change_in_solids": {"Pt3Si(s)": 0.021, "Pt2Si(s)": -0.021, "Pt(s)": -0.021}}]}, "simulated_window_up_to_400_°C": {"rev-vdW-DF2": "none", "r²SCAN+rVV10": "none", "optB88-vdW": "none", "RPBE": "none", "agreement": "No functional has one.", "rev-vdW-DF2, if every adsorbate crowds every other": "none", "rev-vdW-DF2, if a metal atom can join or leave the film with one halogen, as at a kink": "none", "self-limited growth, without the window's other conditions": {"rev-vdW-DF2": "325 to 400 °C", "r²SCAN+rVV10": "350 to 400 °C", "optB88-vdW": "none", "RPBE": "none"}}}